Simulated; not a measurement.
{"formula": "Y3MgRu", "space_group": "Fmmm", "property": "Bader charges", "method": {"name": "r²SCAN, with Bader's analysis of the density", "program": "our DFT code", "known_error": "In our tests on over 100 crystals, our DFT code's and VASP's mean charges of an element differed by 0.01 e in the median, and by about 0.3 e at most, in perchlorates, where our DFT code's match a calculation with all the electrons."}, "notes": ["Sites are numbered by element in the order of the structure's list, and are given only where an element's atoms differ by 0.05 e or more.", "A Bader charge is not an oxidation state: in a salt it's usually smaller, and in an alloy it also counts how the atoms share the space.", "Our own script averages the atoms' charges, and gives any maximum of the density on a bond between two like atoms of a non-metal or metalloid to those atoms.", "Electrons between the atoms, as in an electride, count as an atom's unless the density has a maximum there."], "caution": "The crystal's structure or ground state is in some doubt; see the notes after the results.", "values": {"mean_charges_e": {"Y": 1.18, "Mg": -0.99, "Ru": -2.57}, "charges_of_unlike_sites_e": {"Y1": 1.4, "Y2": 1.08}, "mean_basin_volumes_Å3": {"Y": 21.0, "Mg": 33.4, "Ru": 34.4}}, "structure": {"cell": {"a": 6.58, "b": 9.852, "c": 16.154}, "sites": [["Y", "8i", 0, 0, 0.2045], ["Y", "16m", 0, 0.1949, 0.3871], ["Mg", "8g", 0.2078, 0, 0], ["Ru", "8f", 0.25, 0.25, 0.25]], "relaxed_in": "r²SCAN", "starting_structure": "a calculated one from the Alexandria database"}, "ground_state": {"method": "r²SCAN", "program": "our DFT code", "energy_above_hull_meV_per_atom": 30, "magnetic_order": "ferromagnetic", "kind_of_order_is_decided_in_this_method": false}, "notes_on_the_results": {"notes": ["The remaining notes are on the crystal's structure and ground state.", "DFT often gives a metal weak moments that the real one lacks, so this one's may not be real."]}, "run_times": {"this_property": ["Our DFT code, r²SCAN single point with Bader charges (10 atoms, 324 k-points, spin-polarised): 52 s on 16 vCPUs (AMD EPYC)."]}}